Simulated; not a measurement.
{"formula": "BaAu4Ge12", "space_group": "Im-3", "property": "relaxed structure and formation energy", "method": {"name": "r²SCAN", "program": "our DFT code", "known_error": "On alloys and other crystals with few anions or none in our tests, it missed measured formation enthalpies by 0.05 eV per atom and volumes by 1.5% on average. Its competing phases and elements may have used any of our builds. Put on one zero, their energies agreed within 0.13 meV per atom in nine of ten, but about one magnetic run in fifty ended in another state."}, "notes": ["A learned potential took the relaxation's first steps, and DFT finished it. No distortion of lower symmetry was looked for, except any that an order of spins or orbitals brings, so the crystal may be unstable against one.", "The values with spin–orbit coupling rest on a further run, with no atom moved. All the others leave it out. In our tests on six compounds, our DFT code and VASP differed by 0.01 eV per atom on average in the coupling's effect on the formation energy.", "The hull is built from a list of measured and predicted phases of these elements, in the same method. Most of those were relaxed by a learned potential and then loosely by DFT, which in a few left the potential's cell as it was.", "In our tests the cohesive energies of 22 transition metals missed by 0.4 eV per atom on average, and a compound carries its elements' errors in proportion.", "The states at the Fermi level are averaged over about 0.1 eV.", "The formation energy is relative to bcc Ba, fcc Au and diamond Ge.", "Our list of phases has no other structure of this formula, so none was compared."], "structure": {"cell": {"a": 8.849}, "sites": [["Ba", "2a", 0, 0, 0], ["Au", "8c", 0.25, 0.25, 0.25], ["Ge", "24g", 0, 0.1469, 0.3608]], "relaxed_in": "r²SCAN", "before_relaxation": {"source": "a calculated one from the Alexandria database", "space_group": "Im-3", "cell": {"a": 8.957}, "sites": [["Ba", "2a", 0, 0, 0], ["Au", "8c", 0.25, 0.25, 0.25], ["Ge", "24g", 0, 0.1474, 0.3606]]}}, "values": {"formation_energy_eV_per_atom": -0.118, "energy_above_hull_meV_per_atom": 58, "cohesive_energy_eV_per_atom": 3.78, "band_gap_eV": 0.0, "states_at_fermi_level_per_eV_per_atom": 0.24, "unenhanced_sommerfeld_coefficient_mJ_per_K2_per_mol_of_atoms": 0.56, "density_g_per_cm3": 8.61, "volume_Å3_per_atom": 20.38, "magnetic_order": "none", "formation_energy_with_spin_orbit_eV_per_atom": -0.138, "band_gap_with_spin_orbit_eV": 0.0, "dimensions_of_bonding": 3, "is_polar": false, "nearest_neighbours_Å": {"Ge–Ge": 2.46, "Au–Ge": 2.59, "Ba–Ge": 3.45}, "neighbours": {"Ba": "12 Ge at 3.45 Å", "Au": "6 Ge at 2.59 Å [octahedron, angles 81 to 99°]", "Ge": "2 Ge at 2.46 and 2.60 Å, 2 Au at 2.59 Å and 1 Ba at 3.45 Å [4 more Ge at 3.36 Å]"}, "shortest_distances_of_other_pairs_Å": {"Ba–Au": 3.83}, "lowest_mixture_of_other_formulas": [{"formula": "Ge", "share_of_atoms": 0.618}, {"formula": "BaAu5Ge2", "space_group": "Pnma", "share_of_atoms": 0.235, "formation_energy_eV_per_atom": -0.386, "structure_is_from": "the Materials Project"}, {"formula": "BaAu3Ge", "space_group": "P4/nmm", "share_of_atoms": 0.147, "formation_energy_eV_per_atom": -0.582, "structure_is_by_analogy": true}], "energy_above_that_mixture_meV_per_atom": 58}, "notes_on_the_results": {"notes": ["No moments survive from a start with parallel spins."]}, "run_times": {"relaxation_and_ground_state": ["The learned potential PET-MAD, first guess at the structure, which DFT may not use (17 atoms): 16 s on 4 vCPUs (AMD EPYC).", "Our DFT code, r²SCAN single point, 4 runs (17 atoms): from 11 s (5×5×5 k-mesh, light settings) to 29 s (256 k-points) on 4 vCPUs (Intel Xeon), summing to 73 s.", "Our DFT code, r²SCAN relaxation (17 atoms, 5×5×5 k-mesh, 5 steps): 8 s on 16 vCPUs (Intel Xeon).", "Our DFT code, r²SCAN single point with band energies (17 atoms, 5×5×5 k-mesh, bands at 59 k-points): 14 s on 16 vCPUs (Intel Xeon).", "Our DFT code, r²SCAN single point with density of states (17 atoms, 4×4×4 k-mesh, 8×8×8 k-mesh for the density of states): 20 s on 16 vCPUs (Intel Xeon).", "Our DFT code, r²SCAN+SOC single point with density of states (17 atoms, 4×4×4 k-mesh, 8×8×8 k-mesh for the density of states): 56 s on 16 vCPUs (Intel Xeon).", "Together these used 32 vCPU-minutes."]}}